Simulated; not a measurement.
{"title": "Infrared bands before and after a step. H₂Se(g) → SeH* + H*, at the two atoms of one dimer (bare Si and bare Si) on otherwise Cl-covered Si(001)-2×1", "sort": "dissociative adsorption", "process": "epitaxy on Si from the vapour, or its doping, pretreatment or contamination", "equation": "H₂Se(g) → SeH* + H*", "surface": "Cl-covered Si(001)-2×1: rows of dimers, eight to a cell. Each dangling bond bears Cl, except at the reacting site. The site is the two atoms of one dimer (Si and Si), which are bare. What it costs to uncover a site isn't counted. In the equation, * marks a group on the surface.", "molecules": ["hydrogen selenide"], "series": [{"series": "dissociative adsorption, as the reaction changes (crystal: Si; face: (001)-2×1; cover of the other sites: Cl; at the two atoms of one dimer (bare Si and bare Si))", "what_changes": "the reaction", "here": "H₂Se(g) → SeH* + H*"}, {"series": "dissociative adsorption, as the cover of the other sites changes (reaction: H₂Se(g) → SeH* + H*; crystal: Si; face: (001)-2×1; at the two atoms of one dimer (bare Si and bare Si))", "what_changes": "the cover of the other sites", "here": "Cl"}], "method": {"structures": "The slab has 7 atomic layers, and was built at the bulk's r²SCAN+rVV10 lattice constants. Its lowest two layers are held, as is the underside's ending of H. The top's reconstruction and cover were chosen, and weren't tested against others. A learned potential (or in a few steps a rule) proposed the step's product, and r²SCAN+rVV10 in our DFT code relaxed it and the surface before the step. Lower forms may exist. The periodic cell is 15.37 by 15.37 Å at 90°, with about 10 Å of vacuum along z. For this record each method relaxed all but the 64 held atoms again, in that same cell, by our quasi-Newton optimiser on VASP's forces, to 0.015 eV/Å unless a doubt says otherwise.", "dft": "Plane-wave PAW DFT in VASP 6.6.1, with a cutoff of 520 eV, the single k-point (0.25, 0.25), Gaussian smearing of 0.02 eV, a dipole correction, and no spin unless a note says so. A value is r²SCAN+rVV10's unless it names another method.", "vibrations": "Each method's force constants are from central differences of its forces, at ±0.03 Å, or ±0.015 Å for an H on C, N, O, F or another H. Only the atoms whose positions are listed move: the added and the reacting groups, some other groups whose bond to H the step stretches, shortens or turns, and some of the atoms that hold them. The others are held in place, and atoms that a translation of the slab relates share their constants.", "bands": "A band gathers nearby modes with one assignment, and gives their summed intensity and their mean wavenumber, weighted by the intensities of r²SCAN+rVV10's modes. Another method's modes, and those with every moving H replaced by D, are matched by overlap, and left out where that is poor. Modes under 300 cm⁻¹ aren't given, nor the slab's own, nor most that are dark because like groups move out of phase. A band's coupling is the kinetic energy that the held neighbours would have as free masses, as a share of its own. It's stated from 4%, where the band is less sure, and the band is left out from 8%, or from 30% for a ligand's own motion. Some that are given still lie among the slab's own phonons, and would mix with them.", "assignments": "Our code makes the assignments, by each bond's share of the potential energy and the bends' kinetic energies. Shares are rough for bends, and for bonds in a ring or a bridge, so a name with a share under half is unsure too. “On” lists a group's bonded neighbours, and a dash says nothing of a bond's order. A group is called hydrogen-bonded if its H points towards a C, N, O or F within 2.2 Å, and weakly so within 2.6 Å. Those limits are 2.3 and 2.9 Å for a heavier chalcogen or halogen, and 1.8 and 2.05 Å for a hydride. A force constant is the Cartesian one between the bond's two atoms, along the bond, and not a valence one.", "intensities": "An intensity is the usual double-harmonic one, per mole of cells, for only the named directions of the field. The normal one is from the slope of the whole cell's dipole, so it includes the slab's screening, and is that for a field in the vacuum. That slope is found from the forces in fields of ±0.1 V/Å. The in-plane one sums both directions, from PBEsol's Born charges by perturbation theory, with no dipole correction. These are rough on so few k-points, and what their sum misses zero by is taken off the slab's own heavy atoms. ", "anharmonicity": "“With anharmonicity” is an estimate for stretches of H, which takes each bond as a Morse oscillator whose exponent is from DFT's forces at ±0.06 Å, with one exponent for all of a carbon's H. It's rough for hydrogen-bonded groups."}, "known_errors": ["Against 31 measured bands of groups on semiconductors, r²SCAN+rVV10's wavenumbers (with anharmonicity for stretches of H, and otherwise harmonic) are a median 0.6% off, or 12 cm⁻¹, with 12 too high. 30 are within 6%, and the worst is 7% off. Of 23 differences of 20 cm⁻¹ or more between like bands, 23 have the right sign, and their median error is 30%. That passed our marks, which were a median of 2.5%, nine in ten within 6%, four signs in five, and differences to 50%.", "Intensities weren't checked on surfaces. In 21 measured bands of 8 small gases, r²SCAN+rVV10's are a median 18% off, and lie between 0.7 and 1.6 times the measured ones, which are themselves unsure by 10 to 20%.", "On 10 structures, letting one more shell of atoms move moved the bands above 1200 cm⁻¹ by a median of under 0.1% (at most 0.9%), and moved or split the lower ones by a median 0.7% (at most 7.4%). The former's intensities of over 10 km/mol changed by a median of under 1% (at most 87%).", "On 10 structures, a cutoff of 800 eV with finer grids (or on a metal a finer k-mesh and semicore shells) moved the bands above 1200 cm⁻¹ by a median 0.4% (at most 0.9%), and moved or split the lower ones by a median 0.2% (at most 2.1%). The former's intensities of over 10 km/mol changed by a median 3% (at most 25%).", "Wavenumbers are unscaled, and are for this one structure at rest, with its periodic images moving in phase. Overtones, Fermi resonances, line widths, temperature, other conformers and sites, and coupling to groups that are held are all left out."], "after_the_step": {"moving_atoms": "Si₂H₂Se", "modes_given": "6 of 15", "bands": [{"assignment": "Se–H stretch of weakly hydrogen-bonded SeH on Si", "at": "Se159", "modes": 1, "harmonic_per_cm": {"r²SCAN+rVV10": 2388, "rev-vdW-DF2": 2268, "PBEsol": 2265}, "with_anharmonicity_per_cm": 2293, "harmonic_with_D_per_cm": 1700, "normal_intensity_km_per_mol": {"r²SCAN+rVV10": 0.1, "rev-vdW-DF2": 0.1, "PBEsol": 0.0}, "in_plane_intensity_km_per_mol": {"PBEsol": 110}, "bond_Å": {"r²SCAN+rVV10": 1.473, "rev-vdW-DF2": 1.491, "PBEsol": 1.491}, "force_constant_eV_per_Å2": 20.6, "hydrogen_bond": "2.65 Å from H to Cl"}, {"assignment": "Si–H stretch of SiH on three Si", "at": "Si12", "modes": 1, "harmonic_per_cm": {"r²SCAN+rVV10": 2187, "rev-vdW-DF2": 2112, "PBEsol": 2123}, "with_anharmonicity_per_cm": 2108, "harmonic_with_D_per_cm": 1573, "normal_intensity_km_per_mol": {"r²SCAN+rVV10": 3.3, "rev-vdW-DF2": 2.8, "PBEsol": 2.0}, "in_plane_intensity_km_per_mol": {"PBEsol": 8.4}, "bond_Å": {"r²SCAN+rVV10": 1.488, "rev-vdW-DF2": 1.501, "PBEsol": 1.502}, "force_constant_eV_per_Å2": 16.6}, {"assignment": "bend of SeH on Si", "at": "Se159", "modes": 1, "harmonic_per_cm": {"r²SCAN+rVV10": 672, "rev-vdW-DF2": 651, "PBEsol": 653}, "harmonic_with_D_per_cm": 493, "normal_intensity_km_per_mol": {"r²SCAN+rVV10": 0.0, "rev-vdW-DF2": 0.0, "PBEsol": 0.0}, "in_plane_intensity_km_per_mol": {"PBEsol": 68}}, {"assignment": "bend of SiH on three Si", "at": "Si12", "modes": 2, "harmonic_per_cm": {"r²SCAN+rVV10": 612, "rev-vdW-DF2": 585, "PBEsol": 576}, "range_per_cm": [608, 613], "harmonic_with_D_per_cm": 457, "normal_intensity_km_per_mol": {"r²SCAN+rVV10": 0.0, "rev-vdW-DF2": 0.0, "PBEsol": 0.0}, "in_plane_intensity_km_per_mol": {"PBEsol": 510}}, {"assignment": "Si–Se stretch of SeH on Si", "at": "Se159", "share_percent": 66, "mixed_with": "motion of the slab's own bonds (33%)", "modes": 1, "harmonic_per_cm": {"r²SCAN+rVV10": 438, "rev-vdW-DF2": 420, "PBEsol": 431}, "normal_intensity_km_per_mol": {"r²SCAN+rVV10": 5.4, "rev-vdW-DF2": 4.7, "PBEsol": 4.7}, "in_plane_intensity_km_per_mol": {"PBEsol": 30}, "bond_Å": {"r²SCAN+rVV10": 2.283, "rev-vdW-DF2": 2.303, "PBEsol": 2.285}, "force_constant_eV_per_Å2": 10.6}], "agreement": "rev-vdW-DF2's wavenumbers lie a mean 4.0% below r²SCAN+rVV10's, and it agrees on the order of 2 of 2 pairs of bands 20 to 200 cm⁻¹ apart. PBEsol's wavenumbers lie a mean 3.7% below r²SCAN+rVV10's, and it agrees on the order of 2 of 2 pairs of bands 20 to 200 cm⁻¹ apart.", "positions_Å": "Si11 8.41 7.68 13.76; Si12 10.83 7.69 13.75; Se159 7.52 7.52 15.85; H160 11.36 7.69 15.13; H161 7.69 8.96 16.10"}, "difference_spectrum": {"about": "r²SCAN+rVV10's harmonic spectrum of the moving groups alone, after the step less before, for a field along the normal, with Gaussian lines 20 cm⁻¹ wide at half height. These are its largest peaks above 950 cm⁻¹ that come from the bands given, each as the km/mol of one line of the same height. A band that only shifts makes a loss beside a gain, though one of the two can be too low or too weak to be listed. Gases aren't included. Nor are any groups that were held, whose intensities can change by as much or more, as an adsorbate screens or turns them.", "peaks": [{"per_cm": 2187, "gain": 3.3, "mostly": "Si–H stretch of SiH on three Si"}]}, "notes": ["No bands were calculated before the step, where the reacting site has only bare atoms."], "run_times": ["r²SCAN+rVV10 relaxation in VASP, after a rough warm-up in PBEsol (161 atoms): 787 s on 32 vCPUs (AMD EPYC).", "r²SCAN+rVV10 force constants and dipole derivatives by finite differences in VASP, after a rough warm-up in PBEsol, 2 runs (161 atoms): 2,479 to 6,414 s each on 32 vCPUs (AMD EPYC).", "r²SCAN+rVV10 forces in two fields along the normal in VASP, after a rough warm-up in PBEsol (161 atoms): 1,575 s on 32 vCPUs (AMD EPYC).", "rev-vdW-DF2 relaxation in VASP, after a rough warm-up in PBEsol (161 atoms): 1,515 s on 16 vCPUs (AMD EPYC).", "rev-vdW-DF2 force constants and dipole derivatives by finite differences in VASP, after a rough warm-up in PBEsol (161 atoms): 8,278 s on 16 vCPUs (AMD EPYC).", "rev-vdW-DF2 forces in two fields along the normal in VASP, after a rough warm-up in PBEsol (161 atoms): 1,276 s on 16 vCPUs (AMD EPYC).", "PBEsol relaxation in VASP, after a rough warm-up in PBEsol (161 atoms): 816 s on 16 vCPUs (AMD EPYC).", "PBEsol force constants and dipole derivatives by finite differences in VASP, after a rough warm-up in PBEsol (161 atoms): 5,753 s on 16 vCPUs (Intel Xeon).", "PBEsol Born charges by perturbation theory in VASP, after a rough warm-up in PBEsol (161 atoms): 1,989 s on 16 vCPUs (AMD EPYC).", "PBEsol forces in two fields along the normal in VASP, after a rough warm-up in PBEsol (161 atoms): 535 s on 16 vCPUs (AMD EPYC)."]}